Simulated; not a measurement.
{"formula": "LaPd9Bi2", "space_group": "P4/mmm", "property": "relaxed structure and formation energy", "method": {"name": "r²SCAN", "program": "dft", "known_error": "On alloys and other crystals with few anions or none in our tests, it missed measured formation enthalpies by 0.05 eV per atom and volumes by 1.5% on average. Its competing phases and elements may have used any of our builds. Put on one zero, their energies agreed within 0.13 meV per atom in nine of ten, but about one magnetic run in fifty ended in another state."}, "notes": ["A learned potential took the relaxation's first steps, and DFT finished it. No distortion of lower symmetry was looked for, except any that an order of spins or orbitals brings, so the crystal may be unstable against one.", "The hull is built from a list of measured and predicted phases of these elements, in the same method. Most of those were relaxed by a learned potential and then loosely by DFT, which in a few left the potential's cell as it was.", "In our tests the cohesive energies of 22 transition metals missed by 0.4 eV per atom on average, and a compound carries its elements' errors in proportion.", "Without spin–orbit coupling, which lowers free atoms of Tl, Pb, Bi and Po, the cohesive energy is too high.", "The states at the Fermi level are averaged over about 0.1 eV.", "A label such as Pd1 counts that element's sites, in the structure's order.", "The formation energy is relative to double hcp La, fcc Pd (ferromagnetic in r²SCAN, unlike the real metal; the moments lower that metal by about 10 meV per Pd atom) and rhombohedral Bi.", "Our list of phases has no other structure of this formula, so none was compared."], "structure": {"cell": {"a": 4.155, "c": 12.28}, "sites": [["La", "1a", 0, 0, 0], ["Pd", "1c", 0.5, 0.5, 0], ["Pd", "2e", 0, 0.5, 0.5], ["Pd", "2h", 0.5, 0.5, 0.34], ["Pd", "4i", 0, 0.5, 0.1732], ["Bi", "2g", 0, 0, 0.3352]], "relaxed_in": "r²SCAN", "before_relaxation": {"source": "a calculated one from the Alexandria database", "space_group": "P4/mmm", "cell": {"a": 4.184, "c": 12.427}, "sites": [["La", "1a", 0, 0, 0], ["Pd", "1c", 0.5, 0.5, 0], ["Pd", "2e", 0, 0.5, 0.5], ["Pd", "2h", 0.5, 0.5, 0.3393], ["Pd", "4i", 0, 0.5, 0.1723], ["Bi", "2g", 0, 0, 0.3349]]}}, "values": {"formation_energy_eV_per_atom": -0.409, "energy_above_hull_meV_per_atom": 34, "cohesive_energy_eV_per_atom": 4.19, "band_gap_eV": 0.0, "states_at_fermi_level_per_eV_per_atom": 0.4, "unenhanced_sommerfeld_coefficient_mJ_per_K2_per_mol_of_atoms": 0.95, "density_g_per_cm3": 11.87, "volume_Å3_per_atom": 17.66, "magnetic_order": "none", "formation_energy_with_spin_orbit_eV_per_atom": -0.373, "band_gap_with_spin_orbit_eV": 0.0, "states_at_fermi_level_with_spin_orbit_per_eV_per_atom": 0.45, "dimensions_of_bonding": 3, "is_polar": false, "nearest_neighbours_Å": {"Pd–Pd": 2.86, "Pd–Bi": 2.88, "La–Pd": 2.94}, "neighbours": {"La": "12 Pd (4 at 2.94 and 8 at 2.97 Å) [cuboctahedron]", "Pd1": "4 La at 2.94 Å and 8 Pd at 2.97 Å [cuboctahedron]", "Pd2": "8 Pd (4 at 2.86 and 4 at 2.94 Å) and 4 Bi at 2.90 Å [cuboctahedron]", "Pd3": "8 Pd (4 at 2.86 and 4 at 2.92 Å) and 4 Bi at 2.94 Å [cuboctahedron]", "Pd4": "2 Bi at 2.88 Å, 8 Pd (2 at 2.92, 4 at 2.94 and 2 at 2.97 Å) and 2 La at 2.97 Å", "Bi": "12 Pd (4 at 2.88, 4 at 2.90 and 4 at 2.94 Å) [cuboctahedron]"}, "lowest_mixture_of_other_formulas": [{"formula": "Pd3Bi", "space_group": "Pmma", "share_of_atoms": 0.5, "formation_energy_eV_per_atom": -0.239, "structure_is_from": "the Materials Project"}, {"formula": "La2Pd9Bi", "space_group": "Amm2", "share_of_atoms": 0.5, "formation_energy_eV_per_atom": -0.647, "structure_is_from": "our own calculations"}], "energy_above_that_mixture_meV_per_atom": 34}, "notes_on_the_results": {"notes": ["The values with spin–orbit coupling rest on a further run, with no atom moved. All the others leave it out. In our tests on four compounds of Pb, formation energies lay 0.12 eV per atom below measured enthalpies on average without the coupling, and 0.03 below with it. The coupling's change in the states at the Fermi level is only rough, above all near a band's edge, since its tetrahedra aren't corrected for the bands' curvature.", "The relaxed crystal is itself among the listed phases, one from Alexandria.", "No lower state came from starting with parallel spins."]}, "run_times": {"relaxation_and_ground_state": ["The learned potential PET-MAD, first guess at the structure, which DFT may not use (12 atoms): 11 s on 4 vCPUs (AMD EPYC).", "r²SCAN single point, 5 runs (12 atoms): from 13 s (50 k-points, spin-polarised) to 29 s (432 k-points) on 4 vCPUs (AMD EPYC), summing to 1.7 min.", "r²SCAN relaxation (12 atoms, 243 k-points, 6 steps): 12 s on 16 vCPUs (AMD EPYC).", "r²SCAN single point with band energies (12 atoms, 196 k-points, bands at 121 k-points): 10 s on 16 vCPUs (AMD EPYC).", "r²SCAN single point with density of states (12 atoms, 147 k-points, 1,176-point k-mesh for the density of states): 13 s on 16 vCPUs (AMD EPYC).", "r²SCAN+SOC single point with density of states (12 atoms, 147 k-points, 1,176-point k-mesh for the density of states): 35 s on 16 vCPUs (AMD EPYC).", "Together these used 26 vCPU-minutes."]}}